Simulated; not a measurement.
{"formula": "Ba3CaP2N6", "space_group": "P-3m1", "property": "relaxed structure and formation energy", "method": {"name": "r²SCAN", "program": "dft", "known_error": "On compounds other than oxides and halides in our tests, it missed measured formation enthalpies by 0.06 eV per atom and volumes by 1.6% on average. Its competing phases and elements may have used any of our builds. Put on one zero, their energies agreed within 0.13 meV per atom in nine of ten, but about one magnetic run in fifty ended in another state."}, "notes": ["A learned potential took the relaxation's first steps, and DFT finished it. No distortion of lower symmetry was looked for, except any that an order of spins or orbitals brings, so the crystal may be unstable against one.", "The hull is built from a list of measured and predicted phases of these elements, in the same method. Most of those were relaxed by a learned potential and then loosely by DFT, which in a few left the potential's cell as it was.", "A label such as Ba1 counts that element's sites, in the structure's order.", "The formation energy is relative to bcc Ba, fcc Ca, black P (measured enthalpies usually start from red P or else from white P, which lies higher) and N₂ molecules.", "Our list of phases has no other structure of this formula, so none was compared."], "caution": "Some of these results are doubtful; see the notes after them.", "values": {"formation_energy_eV_per_atom": -1.105, "energy_above_hull_meV_per_atom": 61, "cohesive_energy_eV_per_atom": 4.75, "band_gap_eV": 0.93, "gap_is_direct": true, "least_direct_gap_eV": 0.93, "density_g_per_cm3": 4.47, "volume_Å3_per_atom": 18.52, "magnetic_order": "none", "dimensions_of_bonding": 3, "is_polar": false, "nearest_neighbours_Å": {"P–N": 1.58, "Ca–N": 2.46, "Ba–N": 2.74}, "neighbours": {"Ba1": "6 N at 2.74 Å", "Ba2": "9 N (6 at 3.02 and 3 at 3.38 Å), 5 P (1 at 3.07, 3 at 3.48 and 1 at 4.02 Å) and 3 Ca at 3.76 Å", "Ca": "6 N at 2.46 Å [CaN₆ octahedron, angles 84 to 96°]", "P": "3 N at 1.58 Å and 8 Ba (1 at 3.07, 3 at 3.48 and 4 at 3.96 to 4.02 Å)", "N": "1 P at 1.58 Å, 1 Ca at 2.46 Å and 4 Ba (1 at 2.74, 2 at 3.02 and 1 at 3.38 Å)"}, "shortest_distances_of_other_pairs_Å": {"Ba–Ca": 3.55}, "lowest_mixture_of_other_formulas": [{"formula": "Ba2PN3", "space_group": "P-1", "share_of_atoms": 0.75, "formation_energy_eV_per_atom": -1.112, "structure_is_by_analogy": true}, {"formula": "Ca2PN3", "space_group": "Cmce", "share_of_atoms": 0.25, "formation_energy_eV_per_atom": -1.33, "structure_is_from": "the Materials Project"}], "energy_above_that_mixture_meV_per_atom": 61}, "structure": {"cell": {"a": 6.016, "c": 7.091}, "sites": [["Ba", "1a", 0, 0, 0], ["Ba", "2d", "1/3", "2/3", 0.2985], ["Ca", "1b", 0, 0, 0.5], ["P", "2d", "1/3", "2/3", 0.7315], ["N", "6i", 0.182, 0.818, 0.7205]], "relaxed_in": "r²SCAN", "before_relaxation": {"source": "a calculated one from the Alexandria database", "space_group": "P-3m1", "cell": {"a": 6.065, "c": 7.19}, "sites": [["Ba", "1a", 0, 0, 0], ["Ba", "2d", "1/3", "2/3", 0.3038], ["Ca", "1b", 0, 0, 0.5], ["P", "2d", "1/3", "2/3", 0.7311], ["N", "6i", 0.182, 0.818, 0.7199]]}}, "notes_on_the_results": {"notes": ["In a separate calculation of its elastic constants at 0 K, a strain lowered the structure's energy, so it came out mechanically unstable. These values are for it undistorted.", "Through its 6 N, Ba1 shares faces with 2 Ca, edges with 6 Ba, and corners with 6 Ba (Ba–N–Ba 164°) and 6 P. Through its 9 N, Ba2 shares faces with 3 Ba, 3 Ca and 1 P, edges with 3 Ba and 3 P, and corners with 9 Ba. Through its 6 N, Ca shares faces with 8 Ba, and corners with 6 P. Through its 3 N, P shares a face with 1 Ba, edges with 3 Ba, and corners with 3 Ba and 3 Ca.", "No moments survive from a start with parallel spins.", "The band gap is direct, at Γ.", "At its size, the gap in r²SCAN is typically 20 to 40% too narrow, by our tests, and can be under half the real one."]}, "run_times": {"relaxation_and_ground_state": ["The learned potential PET-MAD, first guess at the structure, which DFT may not use (12 atoms): 15 s on 4 vCPUs (AMD EPYC).", "r²SCAN single point, 2 runs (12 atoms): 12 s (180 k-points) and 14 s (4×4×4 k-mesh, spin-polarised) on 4 vCPUs (AMD EPYC).", "r²SCAN relaxation (12 atoms, 100 k-points, 5 steps): 12 s on 4 vCPUs (AMD EPYC).", "r²SCAN single point with band energies (12 atoms, 5×5×5 k-mesh, bands at 74 k-points): 7 s on 16 vCPUs (AMD EPYC).", "r²SCAN single point with band energies (12 atoms, 5×5×5 k-mesh, bands at 3 k-points): 11 s on 4 vCPUs (AMD EPYC).", "Together these used 6.1 vCPU-minutes."]}}